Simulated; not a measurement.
{"material": "amorphous C₆₆H₃₄ at 1.743 g/cm³", "nominal_atomic_percent": {"C": 66.0, "H": 34.0}, "how_its_cells_were_made": "Learned potentials (NEPs) cooled 6 melts of about 130 atoms (starting temperature 4000 K) at 35 to 140 K/ps, at the stated density. Of several coolings of each, the amorphous one of lowest energy was annealed by the learned potential PET-MAD. The amorphous ones were 6 from NEP89. VASP, in r²SCAN+rVV10 without spin, then relaxed each glass's atoms at 0 K. Springs hindered gas molecules from forming while it was hot. The density is an input. So fast a quench leaves far more dangling bonds than a real film has, and the composition may really crystallise or unmix.", "remarks": ["Some of these results are doubtful; see the notes after them."], "cell": "Number 6 of 6. One cell's values scatter about the glass's.", "atoms_in_the_cell": {"C": 86, "H": 44}, "structure": {"method": "A learned potential's quench, last relaxed in r²SCAN+rVV10 by our DFT code.", "cubic_cell_side_angstrom": 10.087, "positions_angstrom": {"C": [[2.58, 7.97, 5.41], [9.73, 8.19, 7.54], [6.16, 8.29, 0.15], [1.18, 0.94, 2.55], [1.6, 1.4, 8.42], [6.96, 0.55, 9.72], [3.22, 0.78, 6.84], [2.55, 1.86, 7.54], [7.37, 1.1, 0.86], [6.03, 5.21, 6.58], [0.94, 7.2, 2.55], [6.34, 2.74, 6.55], [0.28, 7.14, 8.28], [2.69, 6.8, 4.53], [0.36, 9.78, 2.83], [9.5, 0.21, 6.46], [6.47, 9.38, 2.34], [3.91, 2.79, 2.51], [6.44, 8.23, 1.51], [3.12, 8.32, 6.63], [5.26, 4.66, 9.69], [8.26, 9.89, 5.89], [5.6, 5.94, 1.64], [0.14, 3.77, 5.25], [6.95, 0.56, 2.07], [2.67, 9.67, 7.14], [3.59, 1.5, 1.98], [4.95, 4.9, 2.35], [9.08, 4.13, 4.28], [8.1, 2.43, 0.91], [6.51, 7.88, 4.3], [0.41, 4.8, 8.82], [4.12, 3.59, 6.74], [4.12, 4.89, 3.55], [8.08, 3.07, 2.26], [1.13, 8.7, 2.65], [5.93, 9.1, 3.7], [8.63, 7.05, 3.44], [10.06, 1.41, 5.84], [9.16, 3.03, 7.49], [1.39, 6.43, 3.87], [4.41, 1.18, 6.0], [5.55, 7.2, 9.53], [1.01, 2.62, 9.16], [6.88, 4.05, 6.83], [6.71, 6.44, 6.4], [4.04, 1.26, 0.67], [4.71, 3.67, 1.71], [5.42, 9.23, 8.3], [0.11, 3.41, 8.53], [3.85, 6.1, 4.33], [2.93, 3.22, 7.32], [2.67, 0.48, 2.64], [8.52, 7.82, 6.93], [8.69, 5.47, 7.46], [3.04, 8.04, 1.6], [3.52, 3.62, 3.64], [9.88, 5.82, 8.14], [5.45, 5.91, 0.17], [3.72, 5.99, 7.08], [9.03, 6.23, 1.22], [5.01, 2.51, 6.4], [4.6, 4.98, 6.74], [1.38, 5.02, 9.79], [1.24, 7.44, 9.26], [1.55, 8.96, 9.38], [9.15, 3.5, 2.94], [4.68, 2.2, 9.95], [4.94, 7.79, 8.35], [7.98, 6.52, 6.94], [6.46, 7.82, 5.77], [6.39, 7.0, 2.18], [7.71, 8.66, 6.19], [3.97, 7.37, 7.42], [2.12, 6.81, 1.48], [0.13, 9.5, 7.37], [1.81, 3.58, 0.05], [7.25, 7.09, 3.4], [9.54, 6.79, 2.34], [9.83, 2.68, 6.18], [1.44, 9.89, 8.11], [8.2, 4.18, 7.28], [2.49, 9.07, 2.26], [1.66, 6.41, 0.07], [4.99, 3.48, 0.37], [6.26, 9.47, 9.48]], "H": [[7.1, 3.21, 2.72], [0.56, 1.21, 4.95], [4.56, 9.91, 8.35], [4.83, 9.0, 3.62], [5.52, 8.28, 6.07], [9.38, 9.81, 3.01], [9.1, 5.21, 4.15], [5.92, 9.49, 7.37], [6.1, 9.94, 4.38], [0.89, 9.38, 0.06], [1.66, 3.32, 1.1], [2.86, 3.33, 4.44], [2.88, 3.47, 9.96], [2.66, 5.76, 6.96], [2.89, 0.45, 3.72], [5.28, 4.57, 8.63], [0.98, 1.78, 3.22], [7.07, 1.21, 8.86], [5.17, 0.41, 6.0], [1.01, 3.46, 4.67], [9.56, 6.17, 0.3], [4.74, 6.57, 4.73], [3.81, 0.3, 0.24], [0.45, 4.66, 5.81], [1.41, 5.38, 3.59], [0.97, 1.29, 1.54], [7.04, 1.2, 2.94], [0.61, 6.55, 4.62], [8.03, 5.82, 1.23], [0.04, 3.43, 2.47], [2.56, 9.08, 9.75], [8.65, 2.14, 7.86], [9.13, 2.27, 0.59], [8.11, 3.92, 4.73], [7.04, 1.92, 6.45], [4.09, 1.29, 4.95], [1.82, 8.67, 5.06], [4.85, 1.98, 8.9], [9.05, 7.45, 4.35], [3.99, 8.04, 1.1], [7.82, 0.5, 5.18], [2.31, 4.0, 7.74], [2.64, 5.94, 1.89], [7.66, 3.1, 0.15]]}}, "density": {"method": "It's an input.", "g_per_cm3": 1.74}, "pressure": {"method": "The static pressure at that density, in r²SCAN+rVV10 by our DFT code.", "known_error": "It was within 1.5 GPa of VASP's in 19 films. It depends on the quench, and isn't a prediction of a deposited film's stress.", "gpa": 0.0}, "thermal_conductivity": {"method": "Calculated by the harmonic theory of Allen and Feldman, in r²SCAN+rVV10 without spin, by our plane-wave PAW DFT code. That relaxed the cell's atoms again at its volume, to 0.003 eV/Å, and found its force constants by perturbation theory, at 500 eV and the k-point (¼, ¼, ¼). They were interpolated to 4×4×4 wavevectors. The long-ranged forces of the Born charges are left out in this cell, where the filled and empty levels at that k-point, which may be a defect's, lie within 0.5 eV, and the levels there are smeared by 0.05 eV. A mode's diffusivity sums its couplings to the others by the heat flux, and we gave that sum's delta function a Gaussian's standard deviation of 2.5 meV, which is four spacings of the lower half of the modes. The modes have Bose–Einstein statistics, and the structure is frozen at every temperature. Anharmonicity, the long free paths of sound waves, any electrons' heat and a film's interfaces are left out.", "known_error": "It failed its check, and can read far too low. For 17 films of silicon nitride, silicon and carbon at room temperature, it gave a median 0.7 of the measured value, and 0.4 to 1.0 for eight in ten. It told them apart no better than one constant does. Hydrogenated silicon came out at a third of the measured value, and a bulk diamond-like carbon at under a tenth. Three carbon films read 0.8 to 1.5 at room temperature, and 0.4 to 0.9 at 100 K.", "cautions": ["Some of these results are doubtful; see the notes after them."], "at_300_k_w_per_m_k": 0.897, "along_x_y_and_z_at_300_k_w_per_m_k": [0.737, 1.28, 0.679], "by_temperature_w_per_m_k": {"100 K": 0.339, "150 K": 0.518, "200 K": 0.669, "250 K": 0.795, "300 K": 0.897, "400 K": 1.05, "500 K": 1.15, "600 K": 1.22}, "notes_on_the_results": {"cautions": ["In this cell, halving or doubling the Gaussian changes the value at 100 K by 10%."]}}, "notes_on_the_results": {"remarks": ["The cells together hold free molecules, which a real film might lose: 1 C3H8."]}, "run_times": ["r²SCAN+rVV10 relaxation, perturbation theory and Allen–Feldman sums in our DFT code (130 atoms): 628 s on 16 vCPUs (AMD EPYC)."]}